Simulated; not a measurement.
{"formula": "Cs2Co2PdSe4", "space_group": "Fmmm", "property": "altermagnetism and spin splitting", "method": {"name": "r²SCAN+rVV10", "program": "dft", "known_error": "Its classing of a given order agreed with a second analysis for all 137 antiferromagnets in our tests, and r²SCAN overstated the largest splitting by 40% in the one metal that we set against photoemission (Yang et al., arXiv:2405.12575)."}, "notes": ["These values belong to the calculated collinear order, which may well not be the real one, and another order would have others.", "The remaining notes are on the crystal's structure and ground state.", "r²SCAN's large moments can open a gap in a chalcogenide or pnictide of Fe, Co or Ni that is really a metal, as FeSe is, though a real gap may also be over twice as wide.", "r²SCAN+rVV10 can choose the wrong magnetic order, or give one to a crystal that really has none."], "caution": "Some of these results are doubtful; see the notes after them.", "structure": {"cell": {"a": 6.191, "b": 10.795, "c": 14.457}, "sites": [["Cs", "8i", 0, 0, 0.3386], ["Co", "8e", 0.25, 0.25, 0], ["Pd", "4a", 0, 0, 0], ["Se", "16m", 0, 0.1755, 0.1097]], "relaxed_in": "r²SCAN+rVV10", "starting_structure": "a calculated one, made by putting other elements into a structure from the Materials Project or the Crystallography Open Database and relaxing it with the learned potential PET-OMat"}, "values": {"is_altermagnet": true, "largest_spin_moment_within_a_sphere_μB": 1.23, "wave_type": "d", "mean_splitting_in_the_top_1_eV_of_filled_states_eV": 0.092, "mean_splitting_in_the_bottom_1_eV_of_empty_states_eV": 0.071, "largest_splitting_in_those_filled_states_eV": 0.416, "is_clearly_below_other_sorts_of_order": false, "best_other_order_less_best_altermagnet_meV_per_magnetic_atom": -0.1}, "ground_state": {"method": "r²SCAN+rVV10", "program": "dft", "energy_above_hull_meV_per_atom": 59, "magnetic_order": "antiferromagnetic"}, "notes_on_the_results": {"notes": ["In the calculated order, spins are opposed in all of the Co–Co pairs at 3.10 Å. The real crystal's pattern can be another.", "It is an altermagnet, of d-wave type. No translation or inversion takes one spin's atoms to the other's, but a twofold rotation does. So the two spins' bands are split, with a sign that changes across two surfaces through Γ. Of the orders that were searched, the best that isn't an altermagnet lies within 1 meV per Co of it, which is too close to rank. That compares the best order of each sort on the structure and k-points of the search's rougher runs, and so leaves out what each gains by relaxing. The two oppose about the same shares of the near pairs of spins, so a list of orders by those shares may show them as one. An order that alternates from cell to cell is no altermagnet. For each of the 4 distinct ways to double the cell, the one that is most like this order was also run, with no atom moved from this order's own relaxed structure. The lowest of those, which alternates across the (001) planes, lies within 1 meV per Co of it, which is too close to rank. The energy that is given for the best other order counts the lowest of the doubled cells too.", "The splittings leave out spin–orbit coupling, and are between each band and the same band of the other spin at its k-point. A mean splitting is over a mesh of 1,009 k-points that is skewed to keep off the planes where symmetry allows no splitting. The largest splitting found in the top 1 eV of the filled states is 0.42 eV, between −0.94 and −0.53 eV from the valence top, at the zone-boundary point k = (0.5, 0.5, 0.5). Bands are paired in order of energy, which understates a splitting where they cross. Here k is in the reciprocal axes of the conventional cell.", "The remaining notes are on the crystal's structure and ground state.", "Against the structure on which the magnetic orders were first compared, the lowest one's relaxation strains the crystal by up to 1.8%."]}, "run_times": {"this_property": ["r²SCAN+rVV10 single point with band energies (9 atoms, 160 k-points, bands at 504 k-points, spin-polarised): 59 s on 16 vCPUs (Intel Xeon).", "r²SCAN+rVV10 single point, 5 runs (spin-polarised): from 16 s (9 atoms, 96 k-points) to 86 s (18 atoms, 48 k-points) on 16 vCPUs (Intel Xeon), summing to 3.5 min.", "Together these used 71 vCPU-minutes."]}}